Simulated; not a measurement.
{"formula": "BaNiAl9", "space_group": "P6_3/mmc", "property": "relaxed structure and formation energy", "method": {"name": "r²SCAN", "program": "dft", "known_error": "On alloys and other crystals with few anions or none in our tests, it missed measured formation enthalpies by 0.05 eV per atom and volumes by 1.5% on average. Its competing phases and elements may have used any of our builds. Put on one zero, their energies agreed within 0.13 meV per atom in nine of ten, but about one magnetic run in fifty ended in another state."}, "notes": ["A learned potential took the relaxation's first steps, and DFT finished it. No distortion of lower symmetry was looked for, except any that an order of spins or orbitals brings, so the crystal may be unstable against one.", "The hull is built from a list of measured and predicted phases of these elements, in the same method. Most of those were relaxed by a learned potential and then loosely by DFT, which in a few left the potential's cell as it was.", "In our tests the cohesive energies of 22 transition metals missed by 0.4 eV per atom on average, and a compound carries its elements' errors in proportion.", "The states at the Fermi level are averaged over about 0.1 eV.", "A label such as Al1 counts that element's sites, in the structure's order.", "The formation energy is relative to bcc Ba, ferromagnetic fcc Ni and fcc Al.", "Our list of phases has no other structure of this formula, so none was compared."], "values": {"formation_energy_eV_per_atom": -0.265, "energy_above_hull_meV_per_atom": 16, "cohesive_energy_eV_per_atom": 3.81, "band_gap_eV": 0.0, "states_at_fermi_level_per_eV_per_atom": 0.32, "unenhanced_sommerfeld_coefficient_mJ_per_K2_per_mol_of_atoms": 0.75, "density_g_per_cm3": 3.59, "volume_Å3_per_atom": 18.47, "magnetic_order": "none", "dimensions_of_bonding": 3, "is_polar": false, "nearest_neighbours_Å": {"Ni–Al": 2.47, "Ba–Al": 3.4}, "neighbours": {"Ba": "18 Al (6 at 3.40, 6 at 3.51 and 6 at 3.82 Å) and 2 Ba at 4.04 Å", "Ni": "9 Al (3 at 2.47 and 6 at 2.50 Å) [tricapped trigonal prism]", "Al1": "1 Ni at 2.47 Å, 8 Al (4 at 2.77 and 4 at 2.90 Å) and 2 Ba at 3.82 Å [2 more Al at 3.34 Å]", "Al2": "1 Ni at 2.50 Å, 8 Al (4 at 2.77, 2 at 2.81 and 2 at 2.90 Å) and 2 Ba at 3.40 and 3.51 Å"}, "lowest_mixture_of_other_formulas": [{"formula": "BaNi2Al9", "space_group": "P6/mmm", "share_of_atoms": 0.545, "formation_energy_eV_per_atom": -0.399, "structure_is_from": "the Materials Project"}, {"formula": "BaAl4", "space_group": "I4/mmm", "share_of_atoms": 0.227, "formation_energy_eV_per_atom": -0.28, "structure_is_from": "the Materials Project"}, {"formula": "Al", "share_of_atoms": 0.227}], "energy_above_that_mixture_meV_per_atom": 16}, "structure": {"cell": {"a": 7.616, "c": 8.088}, "sites": [["Ba", "2b", 0, 0, 0.25], ["Ni", "2c", "1/3", "2/3", 0.25], ["Al", "6h", 0.5206, 0.0412, 0.25], ["Al", "12k", 0.2123, 0.4246, 0.0125]], "relaxed_in": "r²SCAN", "before_relaxation": {"source": "a guess, made by putting other elements into another crystal's structure, and relaxing or resizing it with learned potentials", "space_group": "P6_3/mmc", "cell": {"a": 7.629, "c": 8.111}, "sites": [["Ba", "2b", 0, 0, 0.25], ["Ni", "2c", "1/3", "2/3", 0.25], ["Al", "6h", 0.5205, 0.041, 0.25], ["Al", "12k", 0.2125, 0.425, 0.0118]]}}, "notes_on_the_results": {"notes": ["The relaxed crystal is itself among the listed phases, one built by analogy with a form of CaNiAl₉.", "No moments survive from a start with parallel spins."]}, "run_times": {"relaxation_and_ground_state": ["The learned potential PET-OMat, first guess at the structure, which DFT may not use (22 atoms): 14 s on 4 vCPUs (AMD EPYC).", "r²SCAN single point, 2 runs (22 atoms): 9 s (5×5×5 k-mesh, light settings) and 17 s (3×3×3 k-mesh, spin-polarised) on 4 vCPUs (AMD EPYC).", "r²SCAN single point, 2 runs (22 atoms): 8 s (5×5×5 k-mesh, spin-polarised, light settings) and 10 s (294 k-points) on 16 vCPUs (AMD EPYC).", "r²SCAN relaxation (22 atoms, 5×5×5 k-mesh, 6 steps): 10 s on 16 vCPUs (AMD EPYC).", "r²SCAN single point with band energies (22 atoms, 5×5×5 k-mesh, bands at 72 k-points): 13 s on 16 vCPUs (AMD EPYC).", "Together these used 14 vCPU-minutes."]}}